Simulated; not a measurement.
{"formula": "Mg3In4Ga", "space_group": "C2/m", "property": "plasma frequency and Fermi velocity", "method": {"name": "r²SCAN", "program": "The DFT code and BoltzTraP2 26.3.1", "known_error": "In our tests on 28 metals, its plasma frequencies missed the measured ones by 13% in the median and were mostly too high, most of all in the magnets Fe and FeSn, at 1.7 and 2.6 times the measured."}, "notes": ["BoltzTraP2 interpolated the bands from 6414 irreducible k-points. The sums over the Fermi surface are at 300 K, without spin–orbit coupling. The plasma frequency is Drude's, unscreened. All electrons are taken to have one mean free path λ, which isn't calculated. Correlations that make electrons heavier are left out.", "The remaining notes are on the crystal's structure and ground state.", "The crystal's structure is within 0.1 Å of space group Immm."], "values": {"plasma_frequency_eV": 7.29, "rms_fermi_velocity_1e5_m_per_s": 11.6, "resistivity_times_mean_free_path_1e-16_ohm_m2": 11.4, "lowest_plasma_frequency_eV": 6.79, "highest_plasma_frequency_eV": 7.78, "resistivity_times_mean_free_path_along_best_axis_1e-16_ohm_m2": 10.1, "resistivity_times_mean_free_path_along_worst_axis_1e-16_ohm_m2": 13.3}, "structure": {"cell": {"a": 25.014, "b": 4.453, "c": 3.401, "beta": 97.61}, "sites": [["Mg", "2a", 0, 0, 0], ["Mg", "4i", 0.15, 0, 0.6496], ["In", "4i", 0.279, 0, 0.7792], ["In", "4i", 0.4028, 0, 0.9028], ["Ga", "2d", 0, 0.5, 0.5]], "relaxed_in": "r²SCAN", "starting_structure": "a calculated one from the Alexandria database"}, "ground_state": {"method": "r²SCAN", "program": "dft", "energy_above_hull_meV_per_atom": 82, "magnetic_order": "none"}, "notes_on_the_results": {"notes": ["The plasma frequency is 7.78 eV along c, 7.27 along b and 6.79 normal to the bc plane, with a root mean square of 7.29. On their own k-mesh, these sums have 0.36 states per eV and atom at the Fermi level.", "The resistivity times λ is 10.1 × 10⁻¹⁶ Ω m² along c, 11.1 along b and 13.3 normal to the bc plane, with a harmonic mean of 11.4.", "The remaining notes are on the crystal's structure and ground state.", "Another structure of this formula, one from Alexandria in space group C2/m, lies 32 meV per atom below the crystal."]}, "run_times": {"this_property": ["r²SCAN single point with band energies, 11 runs (8 atoms, 270 k-points): from 11 s (bands at 306 k-points) to 62 s (bands at 2,138 k-points) on 16 vCPUs, summing to 5.0 min.", "BoltzTraP2, band interpolation and Boltzmann transport, 4 runs (8 atoms, 8 bands): from 15 s (114 irreducible k-points) to 43 s (2,318 irreducible k-points) on 4 vCPUs (AMD EPYC), summing to 95 s.", "BoltzTraP2, band interpolation and Boltzmann transport (8 atoms, 8 bands, 6,414 irreducible k-points): 1.8 min on 32 vCPUs (AMD EPYC).", "Together these used 2.4 vCPU-hours."]}}